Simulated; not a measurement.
{"formula": "C20H14N4", "space_group": "P-1", "property": "orbital make-up of the electronic states", "method": {"name": "r²SCAN+rVV10, with Löwdin's projections of the states", "program": "our DFT code", "known_error": "In our tests on 61 crystals, our DFT code and VASP agreed within 0.05 eV on a centre and 1 point on a share nine times in ten, but another choice of orbitals often changes a share by 10 to 60% of itself, and typically moves a centre by 0.1 eV, or by 0.3 for an early metal's d and 0.7 for a metal's p."}, "notes": ["Our DFT code projects the states on free atoms' orbitals, made orthogonal by Löwdin's method, and our own script averages over energy, so counts and shares are approximate.", "A shell's centre is the mean energy of the middle 80% of its filled states, over all its element's atoms, and its marks are the means around their 10% and 90% points. Its count includes its share of the bonds, so a formally empty shell has one too.", "Energies are from the valence-band top, and states are counted down to −12 eV. A shell may have gaps between its marks, so its centre is a mean and needn't be a level. Weight in a distant band can pull a mark far out, and the centre too.", "The shares of the highest filled and the lowest empty state are means over any states that are degenerate with them. Those within 0.3 eV can differ, since a flatter band nearby can outweigh that state.", "The rest of the states lies in shells that aren't named, such as most elements' outer s, or in no orbital, as between the atoms.", "The remaining notes are on the crystal's structure and ground state.", "In a crystal of molecules, the gap in r²SCAN+rVV10 was typically 35 to 45% narrower than by G₀W₀ in our tests."], "caution": "Some of these results are doubtful; see the notes after them.", "structure": {"cell": {"a": 5.64, "b": 7.892, "c": 8.601, "alpha": 94.76, "beta": 106.38, "gamma": 96.07}, "sites": [["C", "2i", 0.0194, 0.2554, 0.3877], ["C", "2i", 0.0472, 0.8722, 0.8897], ["C", "2i", 0.0906, 0.7468, 0.7759], ["C", "2i", 0.113, 0.0024, 0.1704], ["C", "2i", 0.1543, 0.8775, 0.0585], ["C", "2i", 0.18, 0.134, 0.4466], ["C", "2i", 0.225, 0.0108, 0.3413], ["C", "2i", 0.2416, 0.6207, 0.2036], ["C", "2i", 0.4455, 0.5353, 0.2444], ["C", "2i", 0.4574, 0.2625, 0.8871], ["H", "2i", 0.0146, 0.6491, 0.5257], ["H", "2i", 0.0587, 0.6036, 0.2213], ["H", "2i", 0.208, 0.6508, 0.8209], ["H", "2i", 0.263, 0.138, 0.5769], ["H", "2i", 0.343, 0.9158, 0.3877], ["H", "2i", 0.3641, 0.176, 0.9487], ["H", "2i", 0.4671, 0.4244, 0.3103], ["N", "2i", 0.3061, 0.7507, 0.1195], ["N", "2i", 0.3679, 0.3907, 0.812]], "relaxed_in": "r²SCAN+rVV10", "starting_structure": "a measured one from the Crystallography Open Database"}, "values": {"filled_shells": {"C 2p": {"electrons_per_atom": 2.8, "centre_eV": -5.16, "lower_mark_eV": -9.8, "upper_mark_eV": -1.1}, "H 1s": {"electrons_per_atom": 0.7, "centre_eV": -6.42, "lower_mark_eV": -10.0, "upper_mark_eV": -3.7}, "N 2p": {"electrons_per_atom": 3.3, "centre_eV": -4.66, "lower_mark_eV": -10.1, "upper_mark_eV": -1.6}}, "shares_within_0.3_eV_of_the_valence_band_top_percent": {"C 2p": 94, "N 2p": 4, "the rest": 1}, "shares_within_0.3_eV_of_the_conduction_band_bottom_percent": {"C 2p": 96, "N 2p": 1, "the rest": 3}, "shares_of_the_highest_filled_state_percent": {"C 2p": 95, "N 2p": 3, "the rest": 1}, "shares_of_the_lowest_empty_state_percent": {"C 2p": 96, "N 2p": 1, "the rest": 4}}, "ground_state": {"method": "r²SCAN+rVV10", "program": "our DFT code", "energy_above_hull_meV_per_atom": 217, "magnetic_order": "none"}, "notes_on_the_results": {"notes": ["What a shell has below the lowest energy that is counted, as in the 2s bands of N, O and F, is left out, so its count can be short. That limit may run through a band here, so the marks and centres of H 1s and N 2p may depend on it.", "The remaining notes are on the crystal's structure and ground state.", "Its volume ends 5% smaller than in the measured structure from which it began. The calculation leaves out thermal and zero-point expansion."]}, "run_times": {"this_property": ["Our DFT code, r²SCAN+rVV10 single point with density of states (38 atoms, 60 k-points, 539-point k-mesh for the density of states): 78 s on 16 vCPUs (AMD EPYC)."]}}